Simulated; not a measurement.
{"property": "capture of carriers at a defect's level", "host": "cubic BN", "formula": "BN", "space_group": "F-43m", "defect": "Mg on a site of B", "symbol": "Mg_B", "level": "(0/-1)", "series": ["Capture at the levels of Mg_B in cubic BN", "Capture at the (0/-1) level of Mg_B in cubic BN, alone and with a neighbouring defect", "Capture at the (0/-1) level of defects on a site of B in cubic BN", "Capture at the (0/-1) level of Mg on a cation's site, in several hosts"], "method": "Every value is calculated by DFT, and not measured, in our plane-wave PAW DFT code. Each is under its method's name: the screened hybrid HSE06; DD-r²SCAN, which is r²SCAN with a share of 1/ε∞ = 0.224 of unscreened exact exchange; the middle-range hybrid HISS; or plain r²SCAN, whose gap is too narrow. The cell has 216 sites, on r²SCAN's lattice, with one mean-value k-point and smooth cutoffs centred on 480 eV (HSE06 and HISS) and 510 eV (DD-r²SCAN and r²SCAN). Each charge's start came from a search of many sites, shapes and spins in r²SCAN and HSE06, on an earlier build. HSE06 relaxed those starts. To find two states that a downhill path joins, one charge's structure is then given the other charge and relaxed. Each method relaxed both states at those spins, and followed each along the line through the minima, with closed shells kept unpolarised. Lower electronic states were searched for at both minima's structures, and not at the other points. The points take a looser SCF tolerance than the default, which moved a test's energy by under 0.2 meV. Where the carrier leaves its orbital on the defect, the difference of the two curves is extended as a straight line. Levels have Kumagai and Oba's correction (Phys. Rev. B 89, 195205), and count from that method's own band edges. The ions beyond the cell are added, as a second vibration that a point charge displaces, to the relaxation energies, Huang–Rhys factors, light, barriers and cross-sections. Cross-sections follow Alkauskas, Yan and Van de Walle (Phys. Rev. B 90, 075202), on each method's anharmonic curves. All take HSE06's electron–phonon coupling with the bands within 26 meV of the edge, uncorrected for the cell's charge, and a point charge's Sommerfeld factor at HSE06's harmonic mean mass. That analysis is by our own code. There is no spin–orbit coupling, dispersion term, vibrational entropy or narrowing of the gap by vibrations.", "lab_check": {"result": "This kind missed most of the marks that were set before it was compared with measurements. Only its levels passed. The figures are HSE06's, mostly for Si, Ge and GaN, and no gate oxide or silicon nitride was checked.", "levels": "Passed in HSE06 and DD-r²SCAN, and missed in the other two. 55 of 57 were found, and missed by 0.13 eV on average (10% of the gap), and by up to 0.67. DD-r²SCAN's missed by 0.13, HISS's by 0.18 and r²SCAN's by 0.28. Differences within a host missed by 0.14 eV, which is 90% of their mean size, though those over 0.2 eV had the right sign in 93% of pairs. The only three in oxides (Ga₂O₃ and ZnO) were all about 0.4 eV too shallow (34 to 71% of their depth). HSE06's gaps of GaN and AlN are 8% too narrow, and the other hybrids' 5 to 16% too wide. Oxides' gaps may be further off.", "relaxation_energies": "Missed. 20 were too large by 0.17 eV on average (53% of the measured mean), as an offset and not a factor, and the other hybrids' were larger still. In GaN about 0.07 eV of that comes from how the measured ones are defined. Changes within a host were good to 28%, and those over 0.1 eV had the right sign in 96% of pairs. Ten phonon energies were 37% too low, largely as they leave out the ions beyond the cell.", "light": "Missed. All 16 energies were too low, by 0.45 eV on average (17%; DD-r²SCAN's missed by 12% and HISS's by 11%) and by up to 1.3 in ZnO, though changes over 0.2 eV within a host all had the right sign. Ten widths in GaN were within 11% on average, but their order was unreliable.", "cross_sections": "Missed badly. 30 of 44 got a value. The 16 that release under three times their relaxation energy were off by a median factor of 10, and by up to 10⁵. The other 14 were off by a median factor of about 6,000, and by up to 10¹⁰ or more, nearly all too low, as were all 7 at attractive centres.", "barriers": "Missed. The cross-sections' own had a value for only 11, which missed by 0.02 eV on average, or as much as their size. Of the 16 classical barriers on the curves, 8 were under 0.1 eV, and the rest were 0.12 to 2.3 eV. So a high barrier or a small cross-section here doesn't show that the real capture is slow."}, "known_error": "A random sample, of 69 levels of 25 defects, was repeated in HSE06 in a cell about twice as large, at one k-point. In gaps over 2 eV the levels moved by 0.3% of the gap on average, the relaxation energies by 1.5% of their mean and the barriers by 5% of theirs. In narrower gaps those were 1.3%, 7% and 27%, the last mostly in a few cases. Cross-sections typically moved under twofold, but at worst by over 10⁵ (in Ge). By the later, fuller set of those repeats, about one in nine distances between the minima, and one in seven Huang–Rhys factors, moved by 10% or more. Searching 26 crossings in all coordinates changed their barriers by about 20% of their mean, and lowered 5 by over 0.1 eV. In a small cell, VASP's HSE06 repeated 172 sums of the two relaxation energies to 0.3% of their mean in the wider gaps, and to 0.5% in the narrower. In one more it ended in another electronic state, and was 55% higher. A barrier that rests on an extended curve is rough. Searching 61 defects again, with three times the random moves, found a lower state at 7 of their 183 stable charges (4%).", "definitions": "Q is the mass-weighted distance along the straight line from the higher charge's minimum (x = 0) to the lower's (x = 1). A charge's relaxation energy is its energy at the other's structure above its own minimum. Its phonon energy is from the cell's curvature along Q about that minimum, and its Huang–Rhys factor counts the phonons in its relaxation. A barrier on the curves is the least classical energy at which the two states meet, with the carrier at its band's edge. Tunnelling or a crossing off the line can make a real activation energy far lower, and a repulsive centre's field adds to it. Marcus's is (released − λ)²/4λ, for the mean relaxation energy λ, where the two are within twofold. A capture is inverted if it releases more than the final charge's relaxation energy. Light's energies are vertical ones, between the level and that band's edge. They're given where they lie in the gap and both charges keep the carrier on the defect, and don't show that it glows. A width is at half height, for a Gaussian. It takes one vibration along the line for all those in the cell, and so is narrower than they would give wherever soft and stiff ones both take part. A cross-section is for direct capture by many phonons alone, into one final structure, and is the coefficient over √(3kT/m), with the density-of-states mass. It leaves out capture through excited or hydrogen-like states, other vibrations, Auger capture and light, so a real one can be far larger. The carrier is taken to be in its band, though many oxides trap holes by themselves. A host's atom between the sites, with an empty site beside it, has sometimes just swung aside by about 1 Å, with its bonds whole. A small v is a vacancy.", "notes_with_values_in_HSE06_unless_they_name_another_method": ["Some of these results are doubtful; see the notes after them."], "band_gap_eV": {"HSE06": 5.79, "DD-r²SCAN": 6.68, "HISS": 6.65, "r²SCAN": 5.0}, "level_above_valence_band_eV": {"HSE06": 0.62, "DD-r²SCAN": 0.94, "HISS": 0.84, "r²SCAN": 0.38}, "distance_between_the_minima_u½Å": {"HSE06": 0.43, "DD-r²SCAN": 0.52, "HISS": 0.56, "r²SCAN": 0.24}, "longest_move_of_an_atom_Å": {"HSE06": 0.06, "DD-r²SCAN": 0.08, "HISS": 0.08, "r²SCAN": 0.03}, "part_of_each_relaxation_energy_from_ions_beyond_the_cell_eV": 0.15, "states": [{"charge": 0, "net_spin_μB": 1, "structure_in_HSE06": "One Mg lies on a 4-fold site of B, with 4 N at 1.82 to 1.87 Å.", "relaxation_is_a_rough_one_from_an_extended_curve_in": "HSE06, DD-r²SCAN and HISS", "relaxation_energy_eV": {"HSE06": 0.34, "DD-r²SCAN": 0.42, "HISS": 0.54, "r²SCAN": 0.21}, "phonon_energy_meV": {"HSE06": 97, "DD-r²SCAN": 100, "HISS": 107, "r²SCAN": 97}, "Huang_Rhys_factor": {"HSE06": 2.9, "DD-r²SCAN": 3.7, "HISS": 4.6, "r²SCAN": 1.6}}, {"charge": -1, "net_spin_μB": 0, "structure_in_HSE06": "One Mg lies on a 4-fold site of B, with 4 N at 1.82 Å.", "relaxation_energy_eV": {"HSE06": 0.46, "DD-r²SCAN": 0.58, "HISS": 0.67, "r²SCAN": 0.25}, "phonon_energy_meV": {"HSE06": 119, "DD-r²SCAN": 116, "HISS": 118, "r²SCAN": 120}, "Huang_Rhys_factor": {"HSE06": 3.5, "DD-r²SCAN": 4.6, "HISS": 5.3, "r²SCAN": 1.8}}], "electron_capture": {"reaction": "Mg_B(0) + e⁻ → Mg_B(-1)", "centre": "neutral", "energy_released_eV": {"HSE06": 5.17, "DD-r²SCAN": 5.73, "HISS": 5.82, "r²SCAN": 4.62}, "barrier_rests_on_an_extended_curve_in": "r²SCAN", "barrier_on_the_curves_eV": {"HSE06": "over 2.5", "DD-r²SCAN": "over 2.5", "HISS": "over 2.5", "r²SCAN": "over 2.5"}, "Marcus's_barrier_eV": {"HSE06": "over 2.5", "DD-r²SCAN": "over 2.5", "HISS": "over 2.5", "r²SCAN": "over 2.5"}, "emitted_light_eV": {"HSE06": 4.72, "DD-r²SCAN": 5.16, "HISS": 5.15, "r²SCAN": 4.36}, "its_width_at_0_K_eV": {"HSE06": 0.61, "DD-r²SCAN": 0.67, "HISS": 0.7, "r²SCAN": 0.47}, "absorbed_light_that_frees_the_carrier_eV": {"r²SCAN": 4.83}, "doubts_on_the_cross_section": "In HSE06 the capture releases over three times its relaxation energy, where one vibration gives far too little, and other routes usually take over. The coupling along the line is very weak, as it is where symmetry forbids it, so other vibrations, or a band just past the edge, may carry the capture.", "direct_multiphonon_cross_section_at_300_K_cm²": {"HSE06": "under 1e-24", "DD-r²SCAN": "under 1e-24", "HISS": "under 1e-24", "r²SCAN": "under 1e-24"}, "in_HSE06": {"coupling_eV_per_u½Å": 0.0037, "coupling_taken_at": "Mg_B(0)", "Sommerfeld_factor_at_300_K": 1.0}}, "hole_capture": {"reaction": "Mg_B(-1) + h⁺ → Mg_B(0)", "centre": "attractive", "energy_released_eV": {"HSE06": 0.62, "DD-r²SCAN": 0.94, "HISS": 0.84, "r²SCAN": 0.38}, "barrier_rests_on_an_extended_curve_in": "HSE06, DD-r²SCAN, HISS and r²SCAN", "barrier_on_the_curves_eV": {"HSE06": 0.07, "HISS": 0.05, "r²SCAN": 0.04}, "Marcus's_barrier_eV": {"HSE06": 0.03, "DD-r²SCAN": 0.1, "HISS": 0.02, "r²SCAN": 0.02}, "emitted_light_eV": {"r²SCAN": 0.17}, "absorbed_light_that_frees_the_carrier_eV": {"HSE06": 1.07, "DD-r²SCAN": 1.52, "HISS": 1.51, "r²SCAN": 0.63}, "doubts_on_the_cross_section": "A value over 4.2e-14 cm² passes what s-wave scattering allows at 300 K, so it only shows that the capture is very fast.", "direct_multiphonon_cross_section_at_300_K_cm²": {"HSE06": 3.5e-13, "DD-r²SCAN": 1.5e-13, "HISS": 5.5e-13, "r²SCAN": 2.1e-13}, "its_range_among_the_hybrids_in_decades": 0.6, "in_HSE06": {"coupling_eV_per_u½Å": 0.31, "coupling_taken_at": "Mg_B(0)", "Sommerfeld_factor_at_300_K": 16.0, "coefficient_at_300_K_cm³_per_s": 4.1e-06, "cross_section_cm²": {"150 K": 7e-13, "450 K": 2.4e-13}, "its_activation_energy_near_300_K_eV": -0.03}}, "agreement_between_methods": {"the_level_lies": {"in the gap's lower half": "HSE06, DD-r²SCAN, HISS and r²SCAN"}, "the_lower_barrier_on_the_curves_is": {"the hole's": "HSE06, DD-r²SCAN, HISS and r²SCAN"}, "the_electron's_capture_is": {"inverted": "HSE06, DD-r²SCAN, HISS and r²SCAN"}, "the_hole's_capture_is": {"inverted": "HSE06, DD-r²SCAN, HISS and r²SCAN"}, "range_of_λ_among_the_hybrids_as_percent_of_its_mean": 42}, "atoms_in_HSE06": {"orbital_that_takes_the_carrier": "By Löwdin's projections at x = 0.5 and one k-point, which can make like atoms differ, it has 36% on N4 (mostly p), 6% on N7 (mostly p), 6% on N8 (mostly p), 5% on N9 (mostly p) and 5% on N3 (mostly p), and 17% on the half of the atoms that is furthest from the defect.", "bonds_and_near_distances_that_change_most_Å_from_0_to_-1": ["N4–Mg1 1.873 → 1.823", "B2–N4 1.531 → 1.499", "N4–B1 1.531 → 1.499", "B3–N4 1.529 → 1.499", "N5–B1 1.562 → 1.588", "N6–B2 1.562 → 1.588"], "columns": "atom | place at x = 0, in Å from the defect's middle | move to x = 1, in Å | moments at x = 0 and 1, in μB | Bader charges likewise", "nearest_atoms": ["Mg1 | 0.00 0.00 0.00 | -0.01 -0.01 -0.01 | 0.03 0.00 | 1.66 1.66", "N1 | -1.05 -1.05 1.05 | -0.01 -0.01 0.00 | 0.01 0.00 | -2.30 -2.31", "N2 | 1.05 -1.05 -1.05 | -0.01 -0.01 -0.01 | 0.03 0.00 | -2.28 -2.31", "N3 | -1.05 1.05 -1.05 | -0.01 -0.01 -0.01 | 0.03 0.00 | -2.28 -2.31", "N4 | 1.08 1.08 1.08 | -0.04 -0.04 -0.04 | 0.40 0.00 | -1.93 -2.31", "B1 | 1.83 -0.02 1.83 | -0.01 0.05 -0.01 | 0.02 0.00 | 2.23 2.24", "B2 | -0.02 1.83 1.83 | 0.05 -0.01 -0.01 | 0.02 0.00 | 2.23 2.24", "B3 | 1.84 1.84 -0.02 | -0.01 -0.01 0.04 | 0.01 0.00 | 2.23 2.24", "N5 | 0.89 -0.91 2.70 | 0.00 0.00 0.00 | 0.00 0.00 | -2.23 -2.23", "N6 | -0.91 0.89 2.70 | 0.00 0.00 0.00 | 0.00 0.00 | -2.23 -2.23", "N7 | 2.73 0.91 2.73 | 0.01 -0.01 0.01 | 0.06 0.00 | -2.18 -2.24", "N8 | 0.91 2.73 2.73 | -0.01 0.01 0.01 | 0.06 0.00 | -2.18 -2.24", "N9 | 2.73 2.73 0.91 | 0.01 0.01 -0.01 | 0.06 0.00 | -2.18 -2.24"]}, "curves_in_HSE06": {"columns": "x | Q in u½Å | the cell's energy in eV above its own minimum, of Mg_B(0) | of Mg_B(-1). Brackets mark a point that the curve leaves out, as one charge's electrons are changing their state there or before it, and a dash one that wasn't obtained.", "points": ["-3.23 | -1.39 | 2.598 | 5.142", "-2.39 | -1.03 | 1.403 | 3.379", "-1.61 | -0.69 | 0.614 | 2.026", "-0.84 | -0.36 | 0.160 | 1.024", "0.00 | 0.00 | 0.000 | 0.307", "0.25 | 0.11 | 0.013 | 0.173", "0.50 | 0.21 | 0.049 | 0.077", "0.75 | 0.32 | 0.104 | 0.019", "1.00 | 0.43 | (0.177) | 0.000", "1.67 | 0.72 | (0.336) | 0.141", "2.38 | 1.02 | – | 0.602", "3.11 | 1.34 | – | 1.401", "3.87 | 1.66 | – | 2.600"]}, "host_crystal": {"primitive_cell_Å": ["1.8049 -1.8049 0.0000", "-1.8049 0.0000 -1.8049", "1.8049 1.8049 0.0000"], "supercell_matrix": [[-3, 0, 3], [-3, 0, -3], [-3, -6, -3]], "nearest_image_Å": 10.8, "means_over_directions_in_r²SCAN": {"optical_permittivity": 4.46, "static_permittivity": 6.93, "mean_longitudinal_optical_phonon_meV": 161}, "masses_of_one_band_and_valley_in_HSE06": {"electron": {"density_of_states": 0.41, "harmonic_mean": 0.37}, "hole": {"density_of_states": 1.0, "harmonic_mean": 0.49}}}, "notes_on_the_results": {"notes_with_values_in_HSE06_unless_they_name_another_method": ["In r²SCAN part of the carrier's orbital lies far from the defect's middle, so its values may depend on the cell's size."]}, "run_times": ["HSE06 relaxation and search for lower electronic states in our DFT code, 3 runs (216 atoms): 16 to 24 s each on one H100.", "HSE06 in our DFT code: both charges' relaxations, the points of both curves, and the searches for lower electronic states (216 atoms): 124 s on one H100.", "HSE06 relaxation of the perfect supercell, and band edges in the primitive cell, in our DFT code (216 atoms): 10 s on one H100.", "HSE06 electron–phonon couplings with the band edges in our DFT code (216 atoms): 93 s on one H100.", "DD-r²SCAN in our DFT code: both charges' relaxations, the points of both curves, and the searches for lower electronic states (216 atoms): 151 s on one H100.", "DD-r²SCAN relaxation of the perfect supercell, and band edges in the primitive cell, in our DFT code (216 atoms): 12 s on one H100.", "HISS in our DFT code: both charges' relaxations, the points of both curves, and the searches for lower electronic states (216 atoms): 301 s on one H100.", "HISS relaxation of the perfect supercell, and band edges in the primitive cell, in our DFT code (216 atoms): 22 s on one H100.", "r²SCAN in our DFT code: both charges' relaxations, the points of both curves, and the searches for lower electronic states (216 atoms): 363 s on 32 vCPUs (AMD EPYC 9755).", "r²SCAN relaxation of the perfect supercell, and band edges in the primitive cell, in our DFT code (216 atoms): 12 s on 32 vCPUs (AMD EPYC 9755)."]}